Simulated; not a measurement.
{"formula": "YPd6Ga4", "space_group": "P-6m2", "property": "electric field gradients and quadrupole couplings", "method": {"name": "r²SCAN", "program": "our DFT code", "known_error": "In our tests on 74 crystals, 83 quadrupole couplings of various elements lay typically 10% from the measured ones, and within 25% four times in five, though small ones can be far off."}, "notes": ["The gradients are for atoms at rest. Vzz is the tensor's principal value of largest size. A coupling is the size of eQVzz/h, for the isotope's tabulated quadrupole moment Q (Stone, IAEA, INDC(NDS)-0833, 2021). A site's number counts its element's sites in the structure's order."], "caution": "Some of these results are doubtful; see the notes after them.", "structure": {"cell": {"a": 7.288, "c": 3.875}, "sites": [["Y", "1a", 0, 0, 0], ["Pd", "3j", 0.5334, 0.4666, 0], ["Pd", "3k", 0.1979, 0.8021, 0.5], ["Ga", "1c", "1/3", "2/3", 0], ["Ga", "3k", 0.801, 0.199, 0.5]], "relaxed_in": "r²SCAN", "starting_structure": "a calculated one from the Alexandria database"}, "values": {"sites": {"Y": {"Vzz_1e21_V_per_m2": -4.94, "asymmetry": 0.0}, "Pd1": {"Vzz_1e21_V_per_m2": -2.24, "asymmetry": 0.2, "isotope": "105Pd", "quadrupole_coupling_size_MHz": 35.8, "highest_NQR_line_MHz": 10.7}, "Pd2": {"Vzz_1e21_V_per_m2": 4.03, "asymmetry": 0.69, "isotope": "105Pd", "quadrupole_coupling_size_MHz": 64.3, "highest_NQR_line_MHz": 17.9}, "Ga1": {"Vzz_1e21_V_per_m2": 0.25, "asymmetry": 0.0, "Vzz_axis": "along c", "isotope": "69Ga", "quadrupole_coupling_size_MHz": 1.03, "highest_NQR_line_MHz": 0.515}, "Ga2": {"Vzz_1e21_V_per_m2": 4.3, "asymmetry": 0.96, "Vzz_axis": "at right angles to c", "isotope": "69Ga", "quadrupole_coupling_size_MHz": 17.8, "highest_NQR_line_MHz": 10.2}}}, "ground_state": {"method": "r²SCAN", "program": "our DFT code", "energy_above_hull_meV_per_atom": 0, "magnetic_order": "none"}, "notes_on_the_results": {"notes": ["At Ga1, a coarser mesh of k-points changes the gradient by 17%.", "By Löwdin's projections, Ga1's p orbital along the axis of Vzz holds 0.74 electrons, and the two across it 0.75 each on average; Ga2's p orbital along the axis of Vzz holds 0.72 electrons, and the two across it 0.78 each on average. These counts move charge from anions to cations, so they compare only between sites with like neighbours, and to about 0.03 electron. In our tests an imbalance of under 0.2 electron followed the gradient poorly.", "The gradient at Pd1 and Pd2 is what is left of large parts that cancel. In our repeats of gradients over 0.3 × 10²¹ V/m² that passed our other checks, our DFT code's and VASP's sizes differed by over a quarter at 3 of 36 sites of Pd and 12 of 55 of Pt.", "At Y, Pd1 and Pd2, a coarser mesh of k-points may change the gradient by up to a quarter, or by 0.04 × 10²¹ V/m² where it is small.", "Where the asymmetry is near 1, Vzz's sign and axis say little."]}, "run_times": {"this_property": ["Our DFT code, r²SCAN single point with electric field gradients (11 atoms, 1,377 k-points): 15 s on 16 vCPUs (AMD EPYC).", "Our DFT code, r²SCAN single point with electric field gradients (11 atoms, 637 k-points): 28 s on 4 vCPUs (AMD EPYC).", "Our DFT code, r²SCAN single point (11 atoms, 637 k-points): 38 s on 4 vCPUs (AMD EPYC).", "Together these used 8.4 vCPU-minutes."]}}